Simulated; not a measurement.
{"series": "Responses to fields and strains: Fluorite oxides with 2 Y on cation sites and 1 anion vacancy, in a cell of 32 formula units, as a (111) film at -1% strain", "what_changes": "the host", "about": "These values are gathered from the members' own records, and the series may have further members that aren't given here. A pair of members is compared in the methods that have both. The methods disagree on it if two put it in opposite orders, each by more than any stated margin, and it's otherwise too close to tell if one is within that margin. Signs are counted likewise. A percentage is null where the mean size is within the margin. Agreement between methods doesn't show that they're right.", "quantities": [{"quantity": "the polar phase's static permittivity normal to the film", "methods_and_checks": ["DFT, for one domain at 0 K, from structures that the learned potential PET-MAD proposed. Each functional has its own relaxations. Against measurements, the static permittivity of stress-free cells in r²SCAN+rVV10 had errors of −31 to +145% (8 values) in HfO2 and its alloys and −11 to +27% (6 values) in ZrO2 and its alloys."], "members": [{"member": "Hf0.5Zr0.5O2", "r²SCAN+rVV10": 22.5, "r²SCAN": 23.2, "PBEsol": 23.8, "LDA": 22.5}, {"member": "HfO2", "r²SCAN+rVV10": 20.8, "r²SCAN": 21.5, "PBEsol": 22.1, "LDA": 21.0}, {"member": "ZrO2", "r²SCAN+rVV10": 24.7, "r²SCAN": 25.5, "PBEsol": 26.0, "LDA": 24.5}], "agreement": {"margin": 0.2, "all methods": {"on_each_member's_sign": {"agree": 3, "disagree": 0}, "on_each_pair's_order": {"agree": 3, "disagree": 0}}, "r²SCAN against r²SCAN+rVV10": {"on_each_member's_sign": {"agree": 3, "disagree": 0}, "on_each_pair's_order": {"agree": 3, "disagree": 0}, "mean_difference": 0.733, "mean_absolute_difference_as_percent_of_the_mean_size": 3.2, "mean_absolute_difference_in_changes_between_members_as_percent_of_their_mean_size": 2.6}, "PBEsol against r²SCAN+rVV10": {"on_each_member's_sign": {"agree": 3, "disagree": 0}, "on_each_pair's_order": {"agree": 3, "disagree": 0}, "mean_difference": 1.3, "mean_absolute_difference_as_percent_of_the_mean_size": 5.7, "mean_absolute_difference_in_changes_between_members_as_percent_of_their_mean_size": 0.0}, "LDA against r²SCAN+rVV10": {"on_each_member's_sign": {"agree": 3, "disagree": 0}, "on_each_pair's_order": {"agree": 3, "disagree": 0}, "mean_difference": 0.0, "mean_absolute_difference_as_percent_of_the_mean_size": 0.6, "mean_absolute_difference_in_changes_between_members_as_percent_of_their_mean_size": 10.3}}}, {"quantity": "the polar phase's e33, in C/m²", "methods_and_checks": ["DFT, for one domain at 0 K, from structures that the learned potential PET-MAD proposed. Each functional has its own relaxations. Signs are for an axis along the polarisation, as counted from the fluorite structure. This quantity wasn't checked against measurements in HfO2 or ZrO2."], "members": [{"member": "Hf0.5Zr0.5O2", "r²SCAN+rVV10": -1.53, "r²SCAN": -1.31, "PBEsol": -1.42, "LDA": -1.67}, {"member": "HfO2", "r²SCAN+rVV10": -1.42, "r²SCAN": -1.24, "PBEsol": -1.33, "LDA": -1.52}, {"member": "ZrO2", "r²SCAN+rVV10": -1.67, "r²SCAN": -1.4, "PBEsol": -1.54, "LDA": -1.85}], "agreement": {"margin": 0.015, "all methods": {"on_each_member's_sign": {"agree": 3, "disagree": 0}, "on_each_pair's_order": {"agree": 3, "disagree": 0}}, "r²SCAN against r²SCAN+rVV10": {"on_each_member's_sign": {"agree": 3, "disagree": 0}, "on_each_pair's_order": {"agree": 3, "disagree": 0}, "mean_difference": 0.223, "mean_absolute_difference_as_percent_of_the_mean_size": 14.5, "mean_absolute_difference_in_changes_between_members_as_percent_of_their_mean_size": 36.0}, "PBEsol against r²SCAN+rVV10": {"on_each_member's_sign": {"agree": 3, "disagree": 0}, "on_each_pair's_order": {"agree": 3, "disagree": 0}, "mean_difference": 0.11, "mean_absolute_difference_as_percent_of_the_mean_size": 7.1, "mean_absolute_difference_in_changes_between_members_as_percent_of_their_mean_size": 16.0}, "LDA against r²SCAN+rVV10": {"on_each_member's_sign": {"agree": 3, "disagree": 0}, "on_each_pair's_order": {"agree": 3, "disagree": 0}, "mean_difference": -0.14, "mean_absolute_difference_as_percent_of_the_mean_size": 9.1, "mean_absolute_difference_in_changes_between_members_as_percent_of_their_mean_size": 32.0}}}, {"quantity": "the polar phase's d33 with its plane clamped, in pm/V", "methods_and_checks": ["DFT, for one domain at 0 K, from structures that the learned potential PET-MAD proposed. Each functional has its own relaxations. Signs are for an axis along the polarisation, as counted from the fluorite structure. This quantity wasn't checked against measurements in HfO2 or ZrO2."], "members": [{"member": "Hf0.5Zr0.5O2", "r²SCAN+rVV10": -2.63, "r²SCAN": -2.73, "PBEsol": -2.47, "LDA": -2.2}, {"member": "HfO2", "r²SCAN+rVV10": -2.29, "r²SCAN": -2.45, "PBEsol": -2.22, "LDA": -1.91}, {"member": "ZrO2", "r²SCAN+rVV10": -2.76, "r²SCAN": -2.83, "PBEsol": -2.54, "LDA": -2.25}], "agreement": {"margin": 0.05, "all methods": {"on_each_member's_sign": {"agree": 3, "disagree": 0}, "on_each_pair's_order": {"agree": 2, "disagree": 0, "too_close_to_tell": 1}}, "r²SCAN against r²SCAN+rVV10": {"on_each_member's_sign": {"agree": 3, "disagree": 0}, "on_each_pair's_order": {"agree": 3, "disagree": 0}, "mean_difference": -0.11, "mean_absolute_difference_as_percent_of_the_mean_size": 4.3, "mean_absolute_difference_in_changes_between_members_as_percent_of_their_mean_size": 19.1}, "PBEsol against r²SCAN+rVV10": {"on_each_member's_sign": {"agree": 3, "disagree": 0}, "on_each_pair's_order": {"agree": 3, "disagree": 0}, "mean_difference": 0.15, "mean_absolute_difference_as_percent_of_the_mean_size": 5.9, "mean_absolute_difference_in_changes_between_members_as_percent_of_their_mean_size": 31.9}, "LDA against r²SCAN+rVV10": {"on_each_member's_sign": {"agree": 3, "disagree": 0}, "on_each_pair's_order": {"agree": 2, "disagree": 0, "too_close_to_tell": 1}, "mean_difference": 0.44, "mean_absolute_difference_as_percent_of_the_mean_size": 17.2, "mean_absolute_difference_in_changes_between_members_as_percent_of_their_mean_size": 27.7}}}, {"quantity": "the tetragonal phase's static permittivity normal to the film, with its fourfold axis at about 55° to the film's normal", "methods_and_checks": ["DFT, for one domain at 0 K, from structures that the learned potential PET-MAD proposed. Each functional has its own relaxations. Against measurements, the static permittivity of stress-free cells in r²SCAN+rVV10 had errors of −31 to +145% (8 values) in HfO2 and its alloys and −11 to +27% (6 values) in ZrO2 and its alloys."], "members": [{"member": "Hf0.5Zr0.5O2", "note": "In r²SCAN+rVV10, r²SCAN and PBEsol the tetragonal cell has distorted with the cell's own period, and only 53 to 65% of the Hf and Zr that could have eight bonds keep them. That can halve its permittivity. The other methods are in a less distorted form.", "r²SCAN+rVV10": 31.4, "r²SCAN": 32.0, "PBEsol": 32.4, "LDA": 36.1}, {"member": "HfO2", "note": "In every method the tetragonal cell has distorted with the cell's own period, and only 50 to 61% of the Hf and Zr that could have eight bonds keep them. That can halve its permittivity.", "r²SCAN+rVV10": 28.7, "r²SCAN": 29.7, "PBEsol": 30.4, "LDA": 29.7}, {"member": "ZrO2", "r²SCAN+rVV10": 49.6, "r²SCAN": 63.8, "PBEsol": 52.0, "LDA": 38.0}], "agreement": {"margin": 0.4, "all methods": {"on_each_member's_sign": {"agree": 3, "disagree": 0}, "on_each_pair's_order": {"agree": 3, "disagree": 0}}, "r²SCAN against r²SCAN+rVV10": {"on_each_member's_sign": {"agree": 3, "disagree": 0}, "on_each_pair's_order": {"agree": 3, "disagree": 0}, "mean_difference": 5.27, "mean_absolute_difference_as_percent_of_the_mean_size": 14.4, "mean_absolute_difference_in_changes_between_members_as_percent_of_their_mean_size": 65.1}, "PBEsol against r²SCAN+rVV10": {"on_each_member's_sign": {"agree": 3, "disagree": 0}, "on_each_pair's_order": {"agree": 3, "disagree": 0}, "mean_difference": 1.7, "mean_absolute_difference_as_percent_of_the_mean_size": 4.6, "mean_absolute_difference_in_changes_between_members_as_percent_of_their_mean_size": 6.7}, "LDA against r²SCAN+rVV10": {"on_each_member's_sign": {"agree": 3, "disagree": 0}, "on_each_pair's_order": {"agree": 3, "disagree": 0}, "mean_difference": -1.97, "mean_absolute_difference_as_percent_of_the_mean_size": 15.8, "mean_absolute_difference_in_changes_between_members_as_percent_of_their_mean_size": 78.0}}}]}